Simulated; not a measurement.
{"formula": "MgCdGe2As4", "space_group": "I-4", "property": "point defect", "of": {"defect": "Sb on Ge's site", "site": ["Ge", "2d", 0, 0.5, 0.75]}, "method": {"name": "r²SCAN+rVV10 supercell at one k-point, searched from several starting structures in PBEsol, corrected for its size, and set against HSE06's band edges", "program": "VASP 6.6.1, with our DFT code for the band edges and the permittivity, and pydefect 0.10.1 for the correction", "known_error": "Twenty donors' levels were 0.15 eV from measured ones on average, but the seven deeper than 0.1 eV were 0.4 off and the worst 1.4; formation energies were 0.5 eV off for Schottky and Frenkel pairs, nearly all in halides, and a like calculation of neutral oxygen vacancies was 0.8 eV off."}, "notes": ["Charges from +1 to −1 were calculated, in a supercell of 48 atoms whose images lie 10.9 Å apart. There, at one mean-value k-point, away from Γ, VASP relaxed twelve defect structures with PBEsol, and then, with r²SCAN+rVV10, the best at each charge that the defect held. A relaxation stops, often at its first step in the second functional, once it is predicted to gain under 4 meV more in the first or 8 meV in the second, and that gain is counted. One that runs out of steps may have up to 50 meV left. The size correction (after Kumagai and Oba) uses a static permittivity of 13.7 to 13.9 by axis. Of two sites it is on the one that is lowest at a charge of +1, by 0.02 eV in PBEsol. Its other charges were started only there, and on another site its levels may differ.", "Only the nearest neighbours are listed, so longer bonds may be left out."], "caution": "The crystal's structure or ground state is in some doubt; see the notes after the results.", "structure": {"cell": {"a": 5.949, "c": 11.142}, "sites": [["Mg", "2a", 0, 0, 0], ["Cd", "2c", 0, 0.5, 0.25], ["Ge", "2b", 0, 0, 0.5], ["Ge", "2d", 0, 0.5, 0.75], ["As", "8g", 0.2232, 0.2532, 0.6232]], "relaxed_in": "r²SCAN+rVV10", "starting_structure": "a calculated one from the Open Quantum Materials Database"}, "values": {"host_band_gap_eV": 1.11, "stable_charges": [1, 0], "transition_levels": [{"charges": "+1/0", "above_valence_band_eV": 1.1, "below_conduction_band_eV": 0.01, "kind": "shallow donor"}], "formation_energy_with_fermi_level_at_valence_band_top_eV": {"+1": 0.18, "0": 1.28, "-1": 2.54}, "formation_energy_with_fermi_level_in_mid_gap_eV": 0.73, "growth_for_these_energies": {"favours_the_defect": "most", "chemical_potentials_from_elements_at_0_K_eV": {"Sb": 0.0, "Ge": -0.05}, "in_equilibrium_with": ["the phases into which the crystal would decompose, in its place", "elemental Sb", "solid GeAs₂ from the Materials Project", "solid GeAs from the Materials Project"]}}, "ground_state": {"method": "r²SCAN+rVV10", "program": "our DFT code", "energy_above_hull_meV_per_atom": 6, "magnetic_order": "none"}, "notes_on_the_results": {"notes": ["Aligned by the mean electrostatic potential, HSE06's valence-band top lies 0.16 eV below r²SCAN+rVV10's, and its conduction-band bottom 0.18 eV above r²SCAN+rVV10's, whose gap is 0.78 eV with the supercell's settings. Unless it is said below, a deep level stays put while those edges move, so its depth changes by that edge's shift.", "The level (+1/0) is shallow: no deeper state of its electron was found by a search that began in PBEsol, and a hydrogen-like model with a calculated band mass of 0.091 free-electron masses binds it by under 0.01 eV. No negative state was found to be stable in the gap (though the crossing (+1/−1) lies only 0.07 eV inside the conduction band).", "At a charge of +1, it has 4 As at 2.60 Å, where Ge had 4 As at 2.43 Å.", "At a charge of −1 it or the atoms near it can rearrange, but the best such structure that was found misses being stable by 0.14 eV where it comes nearest: it has 4 As at 2.65 to 2.75 Å, where Ge had 4 As at 2.43 Å, and lies 0.5 Å off the site, and one As atom has moved 0.7 Å away from the defect's site.", "These energies put the crystal 6 meV per atom above its competing phases of other formulas, which is within the functional's error, so it is taken as level with them, which narrows the chemical potentials' range or fixes them.", "The remaining notes are on the crystal's structure and ground state.", "At its size, the gap in r²SCAN+rVV10 is typically 20 to 40% too narrow, by our tests, and can be under half the real one."]}, "run_times": {"this_property": ["Our DFT code, r²SCAN single point, 2 runs (8 atoms): 10 s (4×4×4 k-mesh) and 13 s (200 k-points) on 4 vCPUs.", "Our DFT code, r²SCAN single point with band energies, 3 runs (8 atoms): from 9 s (128 k-points, bands at 3 k-points) to 23 s (128 k-points, bands at 97 k-points) on 4 vCPUs, summing to 45 s.", "Our DFT code, HSE06 single point with band energies (8 atoms, 75 k-points, bands at 2 k-points): 60 s on 16 vCPUs (AMD EPYC).", "Our DFT code, r²SCAN DFPT Γ-point phonons, permittivity and Born charges with their ground state (8 atoms, 200 k-points, further k-points of its own for the field's response): 2.7 min on 16 vCPUs (AMD EPYC).", "pydefect, finite-size charge corrections, 15 runs: 2 to 3 s each on 4 vCPUs, summing to 37 s.", "Its runs, timed or not, include those on the perfect crystal, and any on an element, but not those behind its hull of competing phases."]}}